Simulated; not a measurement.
{"formula": "AlN", "space_group": "P6_3mc", "property": "a dopant's or impurity's charge states, levels and formation energy", "of": {"defect": "interstitial Pt"}, "series": ["Guests between the atoms in AlN (P6_3mc)", "Pt between the atoms in different crystals"], "results": {"r²SCAN": {"method": {"name": "r²SCAN supercell at one k-point, searched from several starting structures in PBEsol, corrected for its size, and set against HSE06's band edges, with the energies of the states that are stable or nearly so from a larger supercell of 156 atoms", "program": "VASP 6.6.1 for the supercells and the alignment of the band edges, and our DFT code for the host's permittivities, gap in HSE06 and competing phases, with our own scripts for the search, the relaxations and the size correction", "known_error": "As it's run here, against 10 measured levels of interstitials (all in Si or Ge), this method was 0.08 eV off on average, or 7% of the gap (18% at worst), where guessing mid-gap is 27% off. Any that it didn't find in the gap (2) count as at its edge. That passed our mark. As it's run here, against 33 measured levels of 4d and 5d metals on a site (21 in Si or Ge), this method was 0.18 eV off on average, or 14% of the gap (35% at worst), and mostly too high, where guessing mid-gap is 26% off. Any that it didn't find in the gap (5) count as at its edge. That passed our mark. The tests of the method as it's run here weren't blind: the calculation, and our rules for which values count, were refined after results on those cases had been seen, though nothing was fitted to them. Formation energies were checked only for 8 interstitial 3d metals in Si, and were 0.43 eV (16%) from measured ones on average, and mostly too low.", "formation_energies": "They are VASP's, all lowered by 0.03 eV, which is our DFT code's difference from it on single points at a charge of 0, each with its own elements. That is because VASP's PAW files here are lighter."}, "values": {"host_band_gap_in_HSE06_eV": 5.6, "stable_charges": [4, 3, 1, 0, -2], "further_charges_may_be_stable": true, "transition_levels": [{"charges": "+4/+3", "above_valence_band_eV": 0.49, "below_conduction_band_eV": 5.11}, {"charges": "+3/+1", "above_valence_band_eV": 1.13, "below_conduction_band_eV": 4.47}, {"charges": "+1/0", "above_valence_band_eV": 1.95, "below_conduction_band_eV": 3.64}, {"charges": "0/-2", "above_valence_band_eV": 5.23, "below_conduction_band_eV": 0.36}], "formation_energy_with_fermi_level_at_valence_band_top_eV": {"+4": 3.27, "+3": 3.76, "+2": 4.9, "+1": 6.02, "0": 7.97, "-1": 13.26, "-2": 18.44, "-3": 24.81}, "formation_energy_with_fermi_level_in_mid_gap_eV": 7.97, "growth_for_these_energies": {"favours_the_defect": "most", "chemical_potentials_from_elements_at_0_K_eV": {"Pt": -0.25}, "in_equilibrium_with": ["N₂ gas at 1000 K and 1 bar", "solid Pt₂Al from the Materials Project"]}, "unpaired_electrons": {"+4": 0, "+3": 1, "+1": 1, "0": 0, "-2": 0}, "capture_of_a_carrier": {"charge_before": 1, "captures": "electron", "zero_phonon_line_eV": 3.64, "relaxation_energy_eV": 0.99, "mean_phonon_energy_meV": 65, "huang_rhys_factor": null, "classical_barrier_to_nonradiative_capture_eV": 1.78, "emission_peak_if_radiative_eV": 2.65, "emission_width_at_300_K_eV": 0.65}}, "bader_charges": {"method": "Bader's partition of r²SCAN's density in our DFT code, on VASP's structures and spins, in units of e. They are usually much smaller than formal charges.", "by_the_cell's_charge": {"+4": {"guest": 0.64, "nearest_neighbours": [{"element": "Al", "count": 3, "mean_charge": 2.5, "in_the_perfect_crystal": 2.5}, {"element": "N", "count": 6, "mean_charge": -2.09, "in_the_perfect_crystal": -2.5}]}, "+3": {"guest": 0.36, "nearest_neighbours": [{"element": "Al", "count": 3, "mean_charge": 2.51, "in_the_perfect_crystal": 2.5}, {"element": "N", "count": 6, "mean_charge": -2.16, "in_the_perfect_crystal": -2.5}]}, "+1": {"guest": -0.35, "nearest_neighbours": [{"element": "Al", "count": 1, "mean_charge": 2.49, "in_the_perfect_crystal": 2.5}, {"element": "N", "count": 3, "mean_charge": -2.17, "in_the_perfect_crystal": -2.5}]}, "0": {"guest": -0.75, "nearest_neighbours": [{"element": "Al", "count": 2, "mean_charge": 2.49, "in_the_perfect_crystal": 2.5}, {"element": "N", "count": 2, "mean_charge": -2.21, "in_the_perfect_crystal": -2.5}]}, "−2": {"guest": -2.01, "nearest_neighbours": [{"element": "Al", "count": 6, "mean_charge": 2.47, "in_the_perfect_crystal": 2.5}, {"element": "N", "count": 3, "mean_charge": -2.35, "in_the_perfect_crystal": -2.5}]}}}, "second_code": {"method": "Our DFT code repeated the stable states in r²SCAN as single points on VASP's structures and spins, with its own PAW files and its own energies of the elements. It then searched each for a lower electronic state, with the spin free and the atoms held. The structures, the band edges, any change in a larger supercell and any hydrogen-like estimate are taken from the first calculation, so those aren't checked.", "levels_above_valence_band": {"(+4/+3)": {"VASP_eV": 0.49, "dft_eV": 0.56, "difference_as_percent_of_the_gap": 1.2}, "(+3/+1)": {"VASP_eV": 1.13, "dft_eV": 1.14, "difference_as_percent_of_the_gap": 0.1}, "(+1/0)": {"VASP_eV": 1.95, "dft_eV": 1.94, "difference_as_percent_of_the_gap": -0.2}, "(0/−2)": {"VASP_eV": 5.23, "dft_eV": 5.22, "difference_as_percent_of_the_gap": -0.2}}, "formation_energy_from_the_elements_in_mid_gap": {"VASP_eV": 7.75, "dft_eV": 7.73, "difference_as_percent": -0.3}, "search_by_charge": {"+4": "It found no state more than 0.05 eV lower.", "+3": "It found no state more than 0.05 eV lower.", "+1": "It found no state more than 0.05 eV lower.", "0": "It found no state more than 0.05 eV lower.", "−2": "It found no state more than 0.05 eV lower."}}, "g0w0": {"method": "Our DFT code ran G₀W₀ from r²SCAN, without spin–orbit coupling, on the host's own cell, with a k-mesh of 5×5×3, and on the defect's closed shells, with the supercell's 64 sites and one k-point. A closed shell's quasiparticle gives the level with the atoms held, and our own code corrects that for the cell's size, taking its charge as a point. VASP's energy of the relaxation that follows is added where an electron leaves, and subtracted where one arrives. A level that takes several electrons at once is the mean of its steps. These levels weren't converged in the cell's size or checked against measurements, and a d or f level can depend strongly on the functional from which G₀W₀ starts.", "host's_gap_eV": 6.4, "levels": {"(+4/+3)": {"r²SCAN's_level_as_percent_of_HSE06's_gap": 9, "G₀W₀'s_level_above_its_valence_band_eV": 0.54, "as_percent_of_its_gap": 8, "steps": [{"from_charge": 4, "to_charge": 3, "G₀W₀'s_level_with_the_atoms_held_eV": 1.48, "r²SCAN's_relaxation_energy_eV": 1.03, "change_in_a_larger_supercell_eV": 0.09}]}, "(+3/+1)": {"r²SCAN's_level_as_percent_of_HSE06's_gap": 20, "G₀W₀'s_level_above_its_valence_band_eV": 1.15, "as_percent_of_its_gap": 18, "steps": [{"from_charge": 2, "to_charge": 3, "G₀W₀'s_level_with_the_atoms_held_eV": -0.51, "r²SCAN's_relaxation_energy_eV": 1.41, "change_in_a_larger_supercell_eV": 0.18}, {"from_charge": 2, "to_charge": 1, "G₀W₀'s_level_with_the_atoms_held_eV": 1.75, "r²SCAN's_relaxation_energy_eV": 0.67, "change_in_a_larger_supercell_eV": 0.14}]}, "(+1/0)": {"r²SCAN's_level_as_percent_of_HSE06's_gap": 35, "G₀W₀'s_level_above_its_valence_band_eV": 2.04, "as_percent_of_its_gap": 32, "steps": [{"from_charge": 0, "to_charge": 1, "G₀W₀'s_level_with_the_atoms_held_eV": 1.06, "r²SCAN's_relaxation_energy_eV": 0.8, "change_in_a_larger_supercell_eV": 0.18}]}, "(0/−2)": {"r²SCAN's_level_as_percent_of_HSE06's_gap": 93, "G₀W₀'s_level_above_its_valence_band_eV": 5.56, "as_percent_of_its_gap": 87, "steps": [{"from_charge": 0, "to_charge": -1, "G₀W₀'s_level_with_the_atoms_held_eV": 6.81, "r²SCAN's_relaxation_energy_eV": 1.15, "change_in_a_larger_supercell_eV": 0.01}, {"from_charge": -2, "to_charge": -1, "G₀W₀'s_level_with_the_atoms_held_eV": 3.88, "r²SCAN's_relaxation_energy_eV": 1.3, "further_fall_to_the_orientation_as_found_eV": 0.05, "note": "That relaxation is to the final state as relaxed again from its copy nearest the initial structure. The further fall is probably an artefact of this supercell and its k-point. It enters the level as a relaxation does, since the larger supercell's change counts from the orientation as found.", "change_in_a_larger_supercell_eV": 0.22}]}}}}, "HSE06": {"method": {"name": "HSE06 supercell at one k-point, with the atoms relaxed from where r²SCAN left them after a search in PBEsol, and also from where the other hybrid did, and corrected for its size, with r²SCAN's changes of energy in a larger supercell of 156 atoms", "program": "Our DFT code, after the semilocal runs in VASP 6.6.1, with our own scripts for the search, the relaxations and the size correction", "known_error": "As it's run here, against 9 measured levels of interstitials (all in Si or Ge), this method was 0.13 eV off on average, or 12% of the gap (28% at worst), where guessing mid-gap is 26% off. Any that it didn't find in the gap (2) count as at its edge. That missed our pass mark, since it lacked over a fifth of the levels. It gave no value for 1 more. As it's run here, against 33 measured levels of 4d and 5d metals on a site (21 in Si or Ge), this method was 0.12 eV off on average, or 10% of the gap (32% at worst), and mostly too high, where guessing mid-gap is 26% off. Any that it didn't find in the gap (6) count as at its edge. That passed our mark. The tests of the method as it's run here weren't blind: the calculation, and our rules for which values count, were refined after results on those cases had been seen, though nothing was fitted to them."}, "values": {"host_band_gap_eV": 5.6, "stable_charges": [4, 3, 1, 0, -2], "further_charges_may_be_stable": true, "transition_levels": [{"charges": "+4/+3", "above_valence_band_eV": 0.45, "below_conduction_band_eV": 5.15}, {"charges": "+3/+1", "above_valence_band_eV": 1.04, "below_conduction_band_eV": 4.55}, {"charges": "+1/0", "above_valence_band_eV": 1.82, "below_conduction_band_eV": 3.78}, {"charges": "0/-2", "above_valence_band_eV": 5.21, "below_conduction_band_eV": 0.38}], "capture_of_a_carrier": {"charge_before": 1, "captures": "electron", "zero_phonon_line_eV": 3.78, "relaxation_energy_eV": 1.06, "mean_phonon_energy_meV": 67, "huang_rhys_factor": null, "classical_barrier_to_nonradiative_capture_eV": 1.74, "emission_peak_if_radiative_eV": 2.72, "emission_width_at_300_K_eV": 0.68}}}, "DD-RSH-CAM": {"method": {"name": "DD-RSH-CAM supercell at one k-point, with the atoms relaxed from where r²SCAN left them after a search in PBEsol, and corrected for its size, with r²SCAN's changes of energy in a larger supercell of 156 atoms", "program": "Our DFT code, after the semilocal runs in VASP 6.6.1, with our own scripts for the search, the relaxations and the size correction", "known_error": "As it's run here, against 9 measured levels of interstitials (all in Si or Ge), this method was 0.23 eV off on average, or 20% of the gap (54% at worst), and mostly too high, where guessing mid-gap is 26% off. Any that it didn't find in the gap (2) count as at its edge. That missed our pass mark, since it lacked over a fifth of the levels. It gave no value for 1 more. As it's run here, against 31 measured levels of 4d and 5d metals on a site (21 in Si or Ge), this method was 0.17 eV off on average, or 13% of the gap (32% at worst), and mostly too high, where guessing mid-gap is 25% off. Any that it didn't find in the gap (6) count as at its edge. That passed our mark. It gave no value for 2 more. The tests of the method as it's run here weren't blind: the calculation, and our rules for which values count, were refined after results on those cases had been seen, though nothing was fitted to them."}, "values": {"host_band_gap_eV": 6.4, "stable_charges": [4, 3, 1, 0, -2], "further_charges_may_be_stable": true, "transition_levels": [{"charges": "+4/+3", "above_valence_band_eV": 0.88, "below_conduction_band_eV": 5.52}, {"charges": "+3/+1", "above_valence_band_eV": 1.59, "below_conduction_band_eV": 4.81}, {"charges": "+1/0", "above_valence_band_eV": 2.39, "below_conduction_band_eV": 4.01}, {"charges": "0/-2", "above_valence_band_eV": 5.89, "below_conduction_band_eV": 0.51}], "capture_of_a_carrier": {"charge_before": 1, "captures": "electron", "zero_phonon_line_eV": 4.01, "relaxation_energy_eV": 1.12, "mean_phonon_energy_meV": 67, "huang_rhys_factor": null, "classical_barrier_to_nonradiative_capture_eV": 1.86, "emission_peak_if_radiative_eV": 2.89, "emission_width_at_300_K_eV": 0.7}}}}, "agreement": "The functionals r²SCAN, HSE06 and DD-RSH-CAM agree that this defect can turn positive (a donor level) or negative (an acceptor level), and that it is stable at a charge of +4, +3, +1, 0 and −2. A level counts here however deep it is, and needn't dope the crystal. Further charges may be stable in each. Of the levels that can be compared, (+4/+3) differs most: r²SCAN, HSE06 and DD-RSH-CAM put it 9%, 8% and 14% of the way up their gaps, and differ by 6% of the gap. These results aren't independent: the hybrids start from r²SCAN's structures and spins, or from each other's, and try no other charge, and r²SCAN takes HSE06's band edges.", "formation_energy_from_the_elements_in_mid_gap": {"about": "The guest comes from its element at 0 K, and any atom that it replaces returns to its own, so no compound limits their chemical potentials. The Fermi level is in the middle of HSE06's gap, and each method has its own lowest charge there. The elements have r²SCAN's structures and magnetic orders in each method, but for weak moments and moves worth under 0.05 eV, and any change that r²SCAN found in a larger supercell is added in each. Unless it's noted otherwise, the r²SCAN and rev-vdW-DF2 values are VASP's, shifted by our DFT code's difference from it on single points in r²SCAN. The HSE06 value comes from the same code and supercells as its levels, with no dispersion forces. The rev-vdW-DF2 value comes from single points in VASP on r²SCAN's structures and spins, at each charge within 0.5 eV of the lowest in r²SCAN. HSE06's and rev-vdW-DF2's formation energies haven't been checked against measurements. HSE06's value rests on elemental Pt, and a hybrid is poorly suited to a metal with partly filled d bands.", "r²SCAN": {"program": "VASP, shifted towards our DFT code", "charge": 0, "energy_eV": 7.73}, "HSE06": {"program": "our DFT code", "charge": 0, "energy_eV": 7.32, "by_charge_with_fermi_level_at_valence_band_top_eV": {"+4": 2.97, "+3": 3.42, "+1": 5.5, "0": 7.32, "−2": 17.75}}, "rev-vdW-DF2": {"program": "VASP, shifted towards our DFT code", "charge": 0, "energy_eV": 7.7}, "agreement": {"on_the_sign": "they agree", "spread_eV": 0.41, "spread_as_percent_of_the_mean_size": 5}}, "explaining_quantities": {"about": "These are for the first supercell, and the charges that came out stable, except those whose energy is only an estimate. Each functional relaxes from the last one's structure, and stops once it's predicted to gain under 8 meV more (16 in r²SCAN, after its first step), so distances may be a few hundredths of an Å off its own minimum, or still the last one's. One k-point can split bonds that should be equal, by as much as 6% for a soft centre in a narrow gap, and so a splitting of that size doesn't show a real distortion. A guest's move off its site may be false too. Orbitals are Kohn–Sham ones at the supercell's one k-point, which misses the band edges, and count from that functional's own valence-band top with no correction for the cell's charge, so they aren't transition levels. The nearest atoms needn't all be bonded.", "host_band_edges_on_r²SCAN's_structure_with_the_mean_potentials_aligned": {"r²SCAN": {"valence_band_top_eV": 0.0, "conduction_band_bottom_eV": 4.91}, "HSE06": {"valence_band_top_eV": -0.65, "conduction_band_bottom_eV": 4.95}}, "host_static_permittivity_in_r²SCAN_principal_values": [7.8, 7.8, 9.2], "r²SCAN": {"moments_and_shares": "within VASP's atomic spheres", "by_charge": {"+4": {"nearest_atoms_Å": {"N": [2.09, 2.14, 2.14, 2.15, 2.16, 2.28], "Al": [2.32, 2.33, 2.41]}, "largest_move_of_a_host_atom_Å": 0.92, "the_cell's_moment_μB": 0, "highest_filled_orbital": {"eV": -0.34, "percent_on_the_guest": 3}, "lowest_empty_orbital": {"eV": 1.82, "percent_on_the_guest": 51}}, "+3": {"nearest_atoms_Å": {"N": [2.12, 2.12, 2.3, 2.31, 2.33, 2.39], "Al": [2.36, 2.45, 2.45, 2.63]}, "largest_move_of_a_host_atom_Å": 0.91, "the_cell's_moment_μB": 1, "moment_on_the_guest_μB": 0.48, "highest_filled_orbital": {"eV": 0.97, "percent_on_the_guest": 50}, "lowest_empty_orbital": {"eV": 2.01, "percent_on_the_guest": 58}}, "+1": {"nearest_atoms_Å": {"N": [1.95, 2.24, 2.28], "Al": [2.19]}, "largest_move_of_a_host_atom_Å": 1.18, "the_cell's_moment_μB": 1, "moment_on_the_guest_μB": 0.47, "highest_filled_orbital": {"eV": 0.83, "percent_on_the_guest": 50}, "lowest_empty_orbital": {"eV": 1.77, "percent_on_the_guest": 59}}, "0": {"nearest_atoms_Å": {"N": [2.0, 2.11], "Al": [2.19, 2.29]}, "largest_move_of_a_host_atom_Å": 1.11, "the_cell's_moment_μB": 0, "highest_filled_orbital": {"eV": 0.98, "percent_on_the_guest": 55}, "lowest_empty_orbital": {"eV": 5.31, "percent_on_the_guest": 37}}, "-2": {"nearest_atoms_Å": {"Al": [2.25, 2.3, 2.31, 2.52, 2.54, 2.58], "N": [2.25, 2.26, 2.61, 2.76]}, "largest_move_of_a_host_atom_Å": 0.9, "the_cell's_moment_μB": 0, "highest_filled_orbital": {"eV": 2.68, "percent_on_the_guest": 33}, "lowest_empty_orbital": {"eV": 5.33, "percent_on_the_guest": 28}}}}, "HSE06": {"moments_and_shares": "Hirshfeld's and Voronoi's, in our DFT code", "by_charge": {"+4": {"nearest_atoms_Å": {"N": [2.07, 2.11, 2.12, 2.12, 2.13, 2.25], "Al": [2.32, 2.33, 2.42]}, "largest_move_of_a_host_atom_Å": 0.93, "the_cell's_moment_μB": 0, "highest_filled_orbital": {"eV": -0.34, "percent_on_the_guest": 1}, "lowest_empty_orbital": {"eV": 3.0, "percent_on_the_guest": 38}}, "+3": {"nearest_atoms_Å": {"N": [2.1, 2.1, 2.28, 2.28, 2.31, 2.37], "Al": [2.37, 2.46, 2.46]}, "largest_move_of_a_host_atom_Å": 0.91, "the_cell's_moment_μB": 1, "moment_on_the_guest_μB": 0.49, "highest_filled_orbital": {"eV": 1.02, "percent_on_the_guest": 35}, "lowest_empty_orbital": {"eV": 3.07, "percent_on_the_guest": 46}}, "+1": {"nearest_atoms_Å": {"N": [1.94, 2.22, 2.26], "Al": [2.2]}, "largest_move_of_a_host_atom_Å": 1.19, "the_cell's_moment_μB": 1, "moment_on_the_guest_μB": 0.5, "highest_filled_orbital": {"eV": 0.9, "percent_on_the_guest": 35}, "lowest_empty_orbital": {"eV": 2.84, "percent_on_the_guest": 45}}, "0": {"nearest_atoms_Å": {"N": [1.98, 2.08], "Al": [2.2, 2.3]}, "largest_move_of_a_host_atom_Å": 1.12, "the_cell's_moment_μB": 0, "highest_filled_orbital": {"eV": 1.1, "percent_on_the_guest": 40}, "lowest_empty_orbital": {"eV": 6.13, "percent_on_the_guest": 14}}, "-2": {"nearest_atoms_Å": {"N": [2.23, 2.23, 2.59, 2.78], "Al": [2.25, 2.31, 2.32, 2.52, 2.54, 2.59]}, "largest_move_of_a_host_atom_Å": 0.9, "the_cell's_moment_μB": 0, "highest_filled_orbital": {"eV": 2.93, "percent_on_the_guest": 20}, "lowest_empty_orbital": {"eV": 6.08, "percent_on_the_guest": 12}}}}, "DD-RSH-CAM": {"moments_and_shares": "Hirshfeld's and Voronoi's, in our DFT code", "by_charge": {"+4": {"nearest_atoms_Å": {"N": [2.06, 2.11, 2.11, 2.12, 2.12, 2.25], "Al": [2.32, 2.32, 2.42]}, "largest_move_of_a_host_atom_Å": 0.93, "the_cell's_moment_μB": 0, "highest_filled_orbital": {"eV": -0.35, "percent_on_the_guest": 1}, "lowest_empty_orbital": {"eV": 4.07, "percent_on_the_guest": 37}}, "+3": {"nearest_atoms_Å": {"N": [2.09, 2.09, 2.28, 2.28, 2.31, 2.36], "Al": [2.37, 2.46, 2.46]}, "largest_move_of_a_host_atom_Å": 0.91, "the_cell's_moment_μB": 1, "moment_on_the_guest_μB": 0.52, "highest_filled_orbital": {"eV": 0.88, "percent_on_the_guest": 31}, "lowest_empty_orbital": {"eV": 4.21, "percent_on_the_guest": 40}}, "+1": {"nearest_atoms_Å": {"N": [1.94, 2.22, 2.26], "Al": [2.19]}, "largest_move_of_a_host_atom_Å": 1.19, "the_cell's_moment_μB": 1, "moment_on_the_guest_μB": 0.54, "highest_filled_orbital": {"eV": 0.78, "percent_on_the_guest": 32}, "lowest_empty_orbital": {"eV": 4.05, "percent_on_the_guest": 46}}, "0": {"nearest_atoms_Å": {"N": [1.98, 2.08], "Al": [2.19, 2.28]}, "largest_move_of_a_host_atom_Å": 1.11, "the_cell's_moment_μB": 0, "highest_filled_orbital": {"eV": 1.22, "percent_on_the_guest": 41}, "lowest_empty_orbital": {"eV": 7.13, "percent_on_the_guest": 9}}, "-2": {"nearest_atoms_Å": {"N": [2.23, 2.23, 2.59, 2.78], "Al": [2.24, 2.31, 2.32, 2.53, 2.55, 2.6]}, "largest_move_of_a_host_atom_Å": 0.91, "the_cell's_moment_μB": 0, "highest_filled_orbital": {"eV": 3.19, "percent_on_the_guest": 21}, "lowest_empty_orbital": {"eV": 7.08, "percent_on_the_guest": 10}}}}}, "structure": {"host": {"relaxed_in": "r²SCAN", "relaxed_by": "our DFT code", "cell": {"a": 3.107, "c": 4.979}, "sites": [["Al", "2b", "1/3", "2/3", 0], ["N", "2b", "1/3", "2/3", 0.3816]], "starting_structure": "a measured one from the Crystallography Open Database"}, "defect_in_r²SCAN": {"supercell_vectors_Å": [[7.768, 2.691, -4.979], [-1.554, 8.072, -4.979], [7.768, 2.691, 4.979]], "the_16_nearest_atoms_from_the_guest_by_charge_Å": {"+4": [["N", 0.01, -1.52, 1.43], ["N", 1.51, 1.0, 1.14], ["N", -1.5, 1.01, 1.15], ["N", 1.55, -0.69, -1.32], ["N", -1.55, -0.69, -1.32], ["N", 0.0, 1.89, -1.28], ["Al", 1.77, 1.21, -0.89], ["Al", -1.78, 1.21, -0.88], ["Al", 0.01, -1.78, -1.62], ["Al", -1.63, -0.77, 1.97], ["Al", 1.66, -0.78, 1.97], ["Al", 0.02, 2.02, 1.86], ["Al", 3.12, -1.64, -0.67], ["Al", -3.12, -1.65, -0.69], ["N", -3.09, -1.62, 1.19], ["N", 3.11, -1.63, 1.22]], "+3": [["N", 0.15, 1.57, 1.41], ["N", -1.28, -0.92, 1.41], ["N", 1.7, 0.74, -1.37], ["N", 0.21, -1.84, -1.37], ["N", -1.48, 0.85, -1.59], ["Al", 1.93, -1.11, -0.8], ["N", 1.8, -1.04, 1.19], ["Al", 0.14, 1.8, -1.66], ["Al", -1.49, -1.02, -1.65], ["Al", -1.46, 0.84, 2.02], ["Al", 1.8, 0.78, 1.87], ["Al", 0.22, -1.95, 1.87], ["Al", -2.93, 1.69, -0.74], ["N", -2.9, 1.67, 1.17], ["Al", 3.27, 1.71, -0.76], ["Al", 0.16, -3.68, -0.76]], "+1": [["N", 0.03, -0.61, 1.85], ["Al", 0.03, -0.82, -2.03], ["N", -1.51, 0.32, -1.63], ["N", 1.58, 0.3, -1.62], ["Al", -1.66, 0.39, 1.8], ["Al", 1.71, 0.37, 1.8], ["Al", -1.52, 2.11, -0.88], ["Al", 1.56, 2.08, -0.87], ["N", -1.56, 2.15, 1.07], ["N", 1.62, 2.11, 1.07], ["Al", 0.04, -2.46, 1.75], ["N", 0.04, -2.6, -1.74], ["Al", -3.05, -0.58, -0.87], ["Al", 3.11, -0.6, -0.88], ["N", -3.09, -0.56, 1.04], ["N", 0.04, 2.99, -1.49]], "0": [["N", 0.73, -0.12, 1.85], ["N", -0.92, 0.81, -1.71], ["Al", 0.89, -0.15, -1.99], ["Al", -1.0, 0.93, 1.84], ["Al", -2.41, -0.11, -0.9], ["Al", 0.7, -1.96, 1.74], ["N", -2.5, -0.07, 1.09], ["N", 0.76, -2.01, -1.74], ["Al", -0.85, 2.55, -0.89], ["Al", -0.8, -2.7, -0.91], ["Al", 2.3, 0.82, 1.73], ["N", -0.91, 2.66, 1.06], ["N", -0.83, -2.79, 1.03], ["N", 2.42, 0.85, -1.75], ["N", -2.39, -1.89, -1.51], ["Al", -2.38, -1.88, 1.6]], "-2": [["Al", -0.01, -1.45, 1.72], ["N", 1.59, -0.41, 1.54], ["N", -1.59, -0.38, 1.55], ["Al", 1.41, -0.24, -1.81], ["Al", -1.44, -0.23, -1.8], ["Al", 1.51, 1.5, 1.35], ["Al", -1.54, 1.51, 1.34], ["Al", -0.02, 2.26, -1.25], ["N", -0.01, 2.51, 0.72], ["N", -0.02, -1.33, -2.42], ["Al", 0.0, -2.82, -1.26], ["N", 1.57, 1.63, -2.1], ["N", -1.64, 1.64, -2.08], ["N", -0.01, -3.04, 0.73], ["Al", -3.18, -1.22, 1.38], ["Al", 3.17, -1.26, 1.4]]}}}, "notes": {"on all the methods": ["Charges from +4 to −4 were calculated, in a supercell of 64 atoms whose images lie 9.6 Å apart. There, at one mean-value k-point, away from Γ, VASP relaxed 135 defect structures with PBEsol, and then, with r²SCAN, the best at each charge that the defect held. A relaxation stops, often at its first step in the second functional, once it is predicted to gain under 4 meV more in the first or 8 meV in the second (16 after its first step), and that gain is counted. One that runs out of steps may have up to 50 meV left. The size correction (after Kumagai and Oba) uses a static permittivity of 7.8 to 9.2 by axis. Of the structures in PBEsol, 84 began from random places, at charges of +4, +3, +2, +1, 0, −1 and −2. Where PBEsol left other forms near the best there, the lowest few were relaxed in r²SCAN too. Last, nine in PBEsol began from the best structure of a nearby charge. That stage, with its finds carried to nearby charges, lowered the first supercell's own state by 0.07 eV at +4, 0.16 eV at +2, 0.82 eV at +1, 0.79 eV at 0 and 0.36 eV at −1. Since the first supercell's size can decide between close structures, three more of them, at charges of +2, −1 and −2, were relaxed in r²SCAN in a larger one too. No clearly lower state came of that.", "Only its likeliest places and some random ones were calculated, so a lower one may have been missed.", "A guest that takes a host atom's site, and leaves that atom between the others, can count as this defect too, but the search often misses such forms. The values aren't compared with those of the two as separate defects, which may cost less.", "At a charge of −2 the larger supercell changed the energy by far more than is usual, so the two cells may have relaxed to different structures, and the energies and levels there are less sure.", "Only the nearest neighbours are listed, so longer bonds may be left out.", "Every value leaves out spin–orbit coupling, which in r²SCAN hardly changes the host's gap. It is strong in the 5d shell of Pt, so any level or spin that involves that shell is less sure.", "The host was relaxed with its symmetry kept. On a coarser k-mesh that both codes took, VASP's gap with the supercell's PAW files differs from our DFT code's in HSE06 by −0.013 eV (−0.2%), and in DD-RSH-CAM by −0.056 eV (−0.9%). The conduction-band bottom is set by our DFT code's gap, so depths below it from VASP's cells would change by as much against VASP's own.", "DD-RSH-CAM's share of exact exchange comes from the electronic permittivity in r²SCAN, and wasn't made self-consistent. Fitted to the screening in the random-phase approximation on r²SCAN's bands, its inverse range is 1.43 Å⁻¹.", "The search can still miss a lower structure. In 91 settled defects of a random sample, twelve further random starting structures at each charge that they held lowered the least energy at some Fermi level by over 0.1 eV in 11, in r²SCAN's first supercell. The median of those falls was 0.4 eV (17% of the gap), and the largest 1.9 eV. Counting unstable charges too, 27 of 424 states fell by over 0.1 eV. This record's values include no such further random structures.", "At a charge of +4, +2 and −1, the stage with random starts replaced the search's earlier state, for a gain of under 0.5 eV. That earlier state may not have gone on to any larger supercell or hybrid, where it could be the lower. ", "To scale any error here, 0.1 eV is 1.8% of this crystal's gap in HSE06. The tests and other runs of ours that the methods' notes cite mostly used earlier builds of the programs."], "on r²SCAN": ["Aligned by the mean electrostatic potential, HSE06's valence-band top lies 0.65 eV below r²SCAN's, and its conduction-band bottom 0.04 eV above r²SCAN's, whose gap is 4.91 eV with the supercell's settings. Unless it is said below, a deep level stays put while those edges move, so its depth changes by that edge's shift.", "With r²SCAN, VASP also relaxed the states that are stable or nearly so in a larger supercell, of 156 atoms whose images lie 12.3 Å apart, and corrected them likewise. That changed their energies by −0.19 eV at +4, −0.10 eV at +3, +0.09 eV at +2, +0.23 eV at +1, +0.41 eV at 0, +0.42 eV at −1 and +0.64 eV at −2. The results include those changes, while the structures and the relaxation that follows a capture are the first cell's. Any other charge takes the change of the nearest one that was repeated. Counting from the valence-band top, the first cell alone gave (+4/+3) at 0.40 eV; (+3/+2) at 0.96 eV; (+2/+1) at 0.98 eV; (+1/0) at 1.77 eV; (0/−2) at 5.12 eV. A still larger cell might move (+3/+1), (+1/0), (0/−2) and the formation energy by up to as much again, either way.", "The level (+3/+1) takes more than one electron at once, but there the charge +2 lies 0.01 eV higher, so near that a negative U isn't shown. The level (0/−2) takes more than one electron at once, but there the charge −1 lies 0.06 eV higher, so near that a negative U isn't shown.", "At a charge of +4, it has 6 N at 2.09 to 2.28 Å and 3 Al at 2.32 to 2.41 Å, and one Al atom has moved 0.9 Å away from it. At a charge of +3, with one unpaired electron and 53% of the atoms' spin on one Pt, it has 6 N at 2.12 to 2.39 Å and 3 Al at 2.36 to 2.45 Å, and 2 Al atoms have moved 0.9 Å away from it. At a charge of +1, with one unpaired electron and 55% of the atoms' spin on one Pt, it has 3 N at 1.95 to 2.28 Å and 1 Al at 2.19 Å, and one Al atom has moved 1.2 Å away from it. At a charge of 0, it has 2 N at 2.00 to 2.11 Å and 2 Al at 2.19 to 2.29 Å, and one Al atom has moved 1.1 Å away from it. At a charge of −2, it has 6 Al at 2.25 to 2.58 Å and 3 N at 2.25 to 2.61 Å, and 2 N atoms have moved 0.9 Å off their sites.", "From its element at 0 K, whatever else that would form, it costs 0.25 eV less.", "At a charge of +1 the defect can capture an electron from the conduction-band bottom, which frees 3.64 eV. The atoms then move, by 5.6 amu^½ Å in mass-weighted distance, and give 0.99 eV to phonons, so the emission peaks at 2.65 eV. Of that relaxation, 0.25 eV is the correction for the cell's size, mostly for the ions' polarisation beyond it. The motion and its forces are only those within the cell. By the forces that set off that motion, the phonons' mean energy is 65 meV. That makes the band 0.60 eV wide at half its height in the cold, and 0.65 eV at 300 K. The two states' parabolas cross 1.8 eV up, which is the classical barrier to capture without light. Any error in HSE06's gap passes into these energies. Stiff modes rule the phonons' mean energy, and far softer ones the atoms' motion, so that Huang–Rhys factor can't be trusted. This isn't the light of a transition within Pt's own d or f shells, which wasn't calculated. In our tests of an earlier version of this method in GaN, emission peaks were 0.15 to 0.9 eV too low, or 4 to 26% of its gap.", "Where Pt has a partly filled d or f shell, its levels are less sure, since r²SCAN misplaces such a shell.", "With the Fermi level at the valence-band top, the formation energy is 31.00 eV at a charge of −4. By these runs that charge is never stable, and in a larger cell the defect may not keep it.", "N₂ is taken as no richer than at 1000 K and 1 bar, and all else is at 0 K.", "The size correction reaches 5.4 eV in the first supercell, so the energy at a charge of +4, +3 and +2 is less sure. The level (+4/+3) lies inside r²SCAN's own valence band, and would leave the gap if it moved with that edge to HSE06's. HSE06 often makes so wide a gap too narrow, by a few tenths of an eV or, in the widest, by over 2 eV, so levels may lie further from one edge or both than is given, and one just inside the true gap may be missed. The edges' error also passes into the formation energies of charged states, and of those with a shallow or localised carrier.", "The chemical potentials rest on energies at 0 K in r²SCAN, by our DFT code, of the elements, the host and any competing phases, each relaxed within its symmetry and searched for lower magnetic states in small cells. Those phases were picked from lists of known and predicted crystals by earlier calculations and learned potentials' estimates, so one may have been missed. Unmeasured cells that seem to be only the host with a little of the guest weren't counted."], "on HSE06": ["Our DFT code then relaxed the perfect cell and eleven of the defect's structures in HSE06, on the same lattice. The perfect cell's atoms hardly moved. The valence-band top and the gap of 5.60 eV are HSE06's by our DFT code for the crystal's own cell, whose atoms were relaxed likewise, but on a k-mesh and with its symmetry kept. That hardly changed the gap.", "At each structure's end our DFT code searched for a lower electronic state, with the net spin free. The atoms were held in that search, so it can miss a state that is lower only once they have moved. For the states that count it found none more than 0.03 eV lower.", "At a charge of +2 the defect was also relaxed from the structure and spin that it has in DD-RSH-CAM, which gave no clearly lower state that it holds tightly.", "With r²SCAN, VASP also relaxed the states that are stable or nearly so in a larger supercell, of 156 atoms whose images lie 12.3 Å apart, and corrected them likewise. That changed their energies by −0.19 eV at +4, −0.10 eV at +3, +0.09 eV at +2, +0.23 eV at +1, +0.41 eV at 0, +0.42 eV at −1 and +0.64 eV at −2. HSE06 wasn't run in that cell, and its energies at those charges are given the same changes. A still larger cell might move a level by up to as much again, either way. Any other charge takes the change of the nearest one that was repeated.", "As the Fermi level rises through the gap, the defect's charge goes from +4 to +3, then +1, then 0, then −2. (+4/+3) lies 0.45 eV above the valence-band top and 5.15 eV below the conduction-band bottom. (+3/+1) lies 1.04 eV above the valence-band top and 4.55 eV below the conduction-band bottom. It takes more than one electron at once, but there the charge +2 lies 0.04 eV higher, so near that a negative U isn't shown. (+1/0) lies 1.82 eV above the valence-band top and 3.78 eV below the conduction-band bottom. (0/−2) lies 5.21 eV above the valence-band top and 0.38 eV below the conduction-band bottom. It takes more than one electron at once (negative U), and there the charge −1 lies 0.17 eV higher.", "Counting from the valence-band top, the study from r²SCAN's energies, in the same gap, has (+4/+3) at 0.49 eV; (+3/+1) at 1.13 eV; (+1/0) at 1.95 eV; (0/−2) at 5.23 eV.", "At a charge of +4, it has 6 N at 2.07 to 2.25 Å and 3 Al at 2.32 to 2.42 Å, and one Al atom has moved 0.9 Å away from it. At a charge of +3, with one unpaired electron and 48% of the atoms' spin on one Pt, it has 6 N at 2.10 to 2.37 Å and 3 Al at 2.37 to 2.46 Å, and 2 Al atoms have moved 0.9 Å away from it. At a charge of +1, with one unpaired electron and 49% of the atoms' spin on one Pt, it has 3 N at 1.94 to 2.26 Å and 1 Al at 2.20 Å, and one Al atom has moved 1.2 Å away from it. At a charge of 0, it has 2 N at 1.98 to 2.08 Å and 2 Al at 2.20 to 2.30 Å, and one Al atom has moved 1.1 Å away from it. At a charge of −2, it has 3 N at 2.23 to 2.59 Å and 6 Al at 2.25 to 2.59 Å, and 2 N atoms have moved 0.9 Å off their sites.", "The defect's own relaxation in HSE06 gained 0.05 eV at +4, 0.03 eV at +3, 0.03 eV at +2, 0.02 eV at +1, 0.02 eV at 0, 0.01 eV at −1, 0.02 eV at −2, 0.03 eV at −3 and 0.01 eV at −4.", "At a charge of +1 the defect can capture an electron from the conduction-band bottom, which frees 3.78 eV. The atoms then move, by 5.7 amu^½ Å in mass-weighted distance, and give 1.06 eV to phonons, so the emission peaks at 2.72 eV. Of that relaxation, 0.25 eV is the correction for the cell's size, mostly for the ions' polarisation beyond it. The motion and its forces are only those within the cell. By the forces that set off that motion, the phonons' mean energy is 67 meV. That makes the band 0.63 eV wide at half its height in the cold, and 0.68 eV at 300 K. The two states' parabolas cross 1.7 eV up, which is the classical barrier to capture without light. Any error in HSE06's gap passes into these energies. Stiff modes rule the phonons' mean energy, and far softer ones the atoms' motion, so that Huang–Rhys factor can't be trusted. This isn't the light of a transition within Pt's own d or f shells, which wasn't calculated. This hybrid's light, as it's calculated here, wasn't checked against measurement.", "Where Pt has a partly filled d or f shell, its levels are less sure, since its starting structures and spins come from semilocal functionals, and a hybrid too can misplace such a shell.", "HSE06 often makes so wide a gap too narrow, by a few tenths of an eV or, in the widest, by over 2 eV, so levels may lie further from one edge or both than is given, and one just inside the true gap may be missed."], "on DD-RSH-CAM": ["Our DFT code then relaxed the perfect cell and eleven of the defect's structures in DD-RSH-CAM, on the same lattice. The perfect cell's atoms hardly moved. The valence-band top and the gap of 6.40 eV are DD-RSH-CAM's by our DFT code for the crystal's own cell, whose atoms were relaxed likewise, but on a k-mesh and with its symmetry kept. That hardly changed the gap. DD-RSH-CAM's share of exact exchange falls from 100% at short range to 24% at long range, which is the inverse of the crystal's electronic permittivity, and is half way between at 0.3 Å.", "At each structure's end our DFT code searched for a lower electronic state, with the net spin free. The atoms were held in that search, so it can miss a state that is lower only once they have moved. For the states that count it found none more than 0.03 eV lower.", "With r²SCAN, VASP also relaxed the states that are stable or nearly so in a larger supercell, of 156 atoms whose images lie 12.3 Å apart, and corrected them likewise. That changed their energies by −0.19 eV at +4, −0.10 eV at +3, +0.09 eV at +2, +0.23 eV at +1, +0.41 eV at 0, +0.42 eV at −1 and +0.64 eV at −2. DD-RSH-CAM wasn't run in that cell, and its energies at those charges are given the same changes. A still larger cell might move a level by up to as much again, either way. Any other charge takes the change of the nearest one that was repeated.", "As the Fermi level rises through the gap, the defect's charge goes from +4 to +3, then +1, then 0, then −2. (+4/+3) lies 0.88 eV above the valence-band top and 5.52 eV below the conduction-band bottom. (+3/+1) lies 1.59 eV above the valence-band top and 4.81 eV below the conduction-band bottom. It takes more than one electron at once, but there the charge +2 lies 0.01 eV higher, so near that a negative U isn't shown. (+1/0) lies 2.39 eV above the valence-band top and 4.01 eV below the conduction-band bottom. (0/−2) lies 5.89 eV above the valence-band top and 0.51 eV below the conduction-band bottom. It takes more than one electron at once (negative U), and there the charge −1 lies 0.18 eV higher.", "Counting from the valence-band top, the study from r²SCAN's energies, in HSE06's gap of 5.6 eV, has (+4/+3) at 0.49 eV; (+3/+1) at 1.13 eV; (+1/0) at 1.95 eV; (0/−2) at 5.23 eV. That puts (+4/+3) 5.11 eV, (+3/+1) 4.47 eV, (+1/0) 3.64 eV and (0/−2) 0.36 eV below HSE06's conduction-band bottom.", "At a charge of +4, it has 6 N at 2.06 to 2.25 Å and 3 Al at 2.32 to 2.42 Å, and one Al atom has moved 0.9 Å away from it. At a charge of +3, with one unpaired electron and 51% of the atoms' spin on one Pt, it has 6 N at 2.09 to 2.36 Å and 3 Al at 2.37 to 2.46 Å, and 2 Al atoms have moved 0.9 Å away from it. At a charge of +1, with one unpaired electron and 53% of the atoms' spin on one Pt, it has 3 N at 1.94 to 2.26 Å and 1 Al at 2.19 Å, and one Al atom has moved 1.2 Å away from it. At a charge of 0, it has 2 N at 1.98 to 2.08 Å and 2 Al at 2.19 to 2.28 Å, and one Al atom has moved 1.1 Å away from it. At a charge of −2, it has 3 N at 2.23 to 2.59 Å and 6 Al at 2.24 to 2.60 Å, and 2 N atoms have moved 0.9 Å off their sites.", "At a charge of −4 it can rearrange, but the best such structure that was found misses being stable by 0.73 eV where it comes nearest: it has 1 N at 2.07 Å and 4 Al at 2.24 to 2.31 Å, and one N atom has moved 2.1 Å away from it.", "The defect's own relaxation in DD-RSH-CAM gained 0.06 eV at +4, 0.04 eV at +3, 0.05 eV at +2, 0.02 eV at +1, 0.03 eV at 0, 0.02 eV at −1, 0.02 eV at −2, 0.03 eV at −3 and 0.02 eV at −4.", "At a charge of +1 the defect can capture an electron from the conduction-band bottom, which frees 4.01 eV. The atoms then move, by 5.9 amu^½ Å in mass-weighted distance, and give 1.12 eV to phonons, so the emission peaks at 2.89 eV. Of that relaxation, 0.25 eV is the correction for the cell's size, mostly for the ions' polarisation beyond it. The motion and its forces are only those within the cell. By the forces that set off that motion, the phonons' mean energy is 67 meV. That makes the band 0.65 eV wide at half its height in the cold, and 0.70 eV at 300 K. The two states' parabolas cross 1.9 eV up, which is the classical barrier to capture without light. Any error in DD-RSH-CAM's gap passes into these energies. Stiff modes rule the phonons' mean energy, and far softer ones the atoms' motion, so that Huang–Rhys factor can't be trusted. This isn't the light of a transition within Pt's own d or f shells, which wasn't calculated. This hybrid's light, as it's calculated here, wasn't checked against measurement.", "Where Pt has a partly filled d or f shell, its levels are less sure, since its starting structures and spins come from semilocal functionals, and a hybrid too can misplace such a shell.", "No charge more positive than +4 was calculated, though it may reach one, so a level may be missing, and the formation energy too high."]}, "run_times": ["HSE06 single point, with a search for lower states, in our DFT code (64 atoms): 76 s on 8 vCPUs (AMD EPYC).", "HSE06 relaxation, with a search for lower states, in our DFT code, 2 runs (64 to 65 atoms): 37 to 106 s each on 8 vCPUs (AMD EPYC).", "HSE06 band edges of the host in our DFT code, 2 runs (4 atoms): 5 to 7 s each on 16 vCPUs (AMD EPYC, Intel Xeon).", "HSE06 relaxation of the host's own cell in our DFT code (4 atoms): 16 s on 8 vCPUs (Intel Xeon).", "HSE06 relaxation, with a search for lower states, in our DFT code, 11 runs (65 atoms): 11 to 22 s each on one H200.", "DD-RSH-CAM single point, with a search for lower states, in our DFT code (64 atoms): 127 s on 8 vCPUs (AMD EPYC).", "DD-RSH-CAM relaxation, with a search for lower states, in our DFT code, 2 runs (64 to 65 atoms): 60 to 165 s each on 8 vCPUs (AMD EPYC).", "DD-RSH-CAM band edges of the host in our DFT code (4 atoms): 6 s on 16 vCPUs (AMD EPYC).", "DD-RSH-CAM relaxation of the host's own cell in our DFT code (4 atoms): 20 s on 8 vCPUs (Intel Xeon).", "DD-RSH-CAM relaxation, with a search for lower states, in our DFT code, 11 runs (65 atoms): 18 to 42 s each on one H200.", "HSE06 single point, with a search for lower states, in our DFT code (65 atoms): 8 s on one H200.", "DD-RSH-CAM single point, with a search for lower states, in our DFT code (65 atoms): 10 s on one H200.", "HSE06 single point of a reference in our DFT code (1 atoms): 16 s on 8 vCPUs (AMD EPYC).", "r²SCAN single point, with a search for lower states, in our DFT code, 6 runs (64 to 65 atoms): 19 to 67 s each on 8 vCPUs (AMD EPYC, Intel Xeon).", "r²SCAN single point of a reference in our DFT code (1 atoms): 3 s on 8 vCPUs (AMD EPYC).", "G₀W₀ of the host in our DFT code (4 atoms): 4 s on 16 vCPUs (AMD EPYC).", "G₀W₀ of a doped supercell in our DFT code, 4 runs (65 atoms): 19 to 60 s each on 16 vCPUs (AMD EPYC)."]}